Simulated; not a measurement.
{"formula": "LiH", "space_group": "Fm-3m", "property": "permittivity and refractive index", "units": {}, "notes": ["The starting structure is a measured one, of the deuterated compound, from the Crystallography Open Database, with 2 atoms in the primitive cell.", "A method without structure_from relaxed the crystal itself. Its time sums all of its runs on this crystal, with any search of magnetic orders. A method with structure_from starts from that ground state, whose runs its time leaves out, and so does one with relaxed_again_from, which then relaxes the crystal by its own method. Runs on elements and free atoms, which many crystals share, are mostly left out too. Machines differ, so like runs' times can differ severalfold. K-points are counted before symmetry."], "caution": "Some of these results are doubtful; see the notes after them.", "calculated": {"the local density approximation": [{"method": "LDA", "program": "our DFT code", "structure_from": "LDA", "calculation": "the dielectric response", "qualified_as": {"refractive index": "of the electrons alone, at long wavelengths", "birefringence": "of the electrons alone, at long wavelengths; in size"}, "caution": "Some of these results are doubtful; see the notes after them.", "values": {"static permittivity": 14.4, "electronic permittivity": 4.98, "refractive index": 2.23, "birefringence": 0.0}, "vCPU_hours": 0.0033, "longest_run": "Our DFT code, LDA DFPT Γ-point phonons, permittivity and Born charges with their ground state (2 atoms, 10×10×10 k-mesh, 14×14×14 k-mesh for the field's response in a reduced basis): 3 s on 4 vCPUs (Intel Xeon)"}], "GGAs": [{"method": "BLYP", "program": "our DFT code", "structure_from": "BLYP", "calculation": "the dielectric response", "qualified_as": {"refractive index": "of the electrons alone, at long wavelengths", "birefringence": "of the electrons alone, at long wavelengths; in size"}, "values": {"static permittivity": 17.9, "electronic permittivity": 3.92, "refractive index": 1.98, "birefringence": 0.0}, "vCPU_hours": 0.0056, "longest_run": "Our DFT code, BLYP DFPT Γ-point phonons, permittivity and Born charges with their ground state (2 atoms, 8×8×8 k-mesh, 10×10×10 k-mesh for the field's response in a reduced basis): 3 s on 4 vCPUs (Intel Xeon)"}, {"method": "PBE", "program": "our DFT code", "structure_from": "PBE", "calculation": "the dielectric response", "qualified_as": {"refractive index": "of the electrons alone, at long wavelengths", "birefringence": "of the electrons alone, at long wavelengths; in size"}, "values": {"static permittivity": 15.0, "electronic permittivity": 4.38, "refractive index": 2.09, "birefringence": 0.0}, "vCPU_hours": 0.0044, "longest_run": "Our DFT code, PBE DFPT Γ-point phonons, permittivity and Born charges with their ground state (2 atoms, 10×10×10 k-mesh, 14×14×14 k-mesh for the field's response in a reduced basis): 4 s on 4 vCPUs (Intel Xeon)"}, {"method": "PBEsol", "program": "our DFT code", "structure_from": "PBEsol", "calculation": "the dielectric response", "qualified_as": {"refractive index": "of the electrons alone, at long wavelengths", "birefringence": "of the electrons alone, at long wavelengths; in size"}, "values": {"static permittivity": 14.2, "electronic permittivity": 4.69, "refractive index": 2.17, "birefringence": 0.0}, "vCPU_hours": 0.0033, "longest_run": "Our DFT code, PBEsol DFPT Γ-point phonons, permittivity and Born charges with their ground state (2 atoms, 10×10×10 k-mesh, 12×12×12 k-mesh for the field's response in a reduced basis): 3 s on 4 vCPUs (Intel Xeon)"}, {"method": "PBEsol", "program": "our DFT code", "structure_from": "r²SCAN", "calculation": "the electrons' response", "qualified_as": {"electronic permittivity": "on the structure from r²SCAN", "refractive index": "on the structure from r²SCAN, of the electrons alone, at long wavelengths", "birefringence": "on the structure from r²SCAN, of the electrons alone, at long wavelengths; in size"}, "values": {"electronic permittivity": 4.65, "refractive index": 2.16, "birefringence": 0.0}, "vCPU_hours": 0.0033, "longest_run": "Our DFT code, PBEsol DFPT permittivity and Born charges with their ground state (2 atoms, 8×8×8 k-mesh, 14×14×14 k-mesh for the field's response in a reduced basis): 3 s on 4 vCPUs (Intel Xeon)"}, {"method": "revPBE", "program": "our DFT code", "structure_from": "revPBE", "calculation": "the dielectric response", "qualified_as": {"refractive index": "of the electrons alone, at long wavelengths", "birefringence": "of the electrons alone, at long wavelengths; in size"}, "caution": "Some of these results are doubtful; see the notes after them.", "values": {"static permittivity": 15.5, "electronic permittivity": 4.18, "refractive index": 2.04, "birefringence": 0.0}, "vCPU_hours": 0.0022, "longest_run": "Our DFT code, revPBE DFPT Γ-point phonons, permittivity and Born charges with their ground state (2 atoms, 8×8×8 k-mesh, 10×10×10 k-mesh for the field's response in a reduced basis): 2 s on 4 vCPUs (Intel Xeon)"}, {"method": "RPBE", "program": "our DFT code", "structure_from": "RPBE", "calculation": "the dielectric response", "qualified_as": {"refractive index": "of the electrons alone, at long wavelengths", "birefringence": "of the electrons alone, at long wavelengths; in size"}, "caution": "Some of these results are doubtful; see the notes after them.", "values": {"static permittivity": 15.5, "electronic permittivity": 4.15, "refractive index": 2.04, "birefringence": 0.0}, "vCPU_hours": 0.0022, "longest_run": "Our DFT code, RPBE DFPT Γ-point phonons, permittivity and Born charges with their ground state (2 atoms, 8×8×8 k-mesh, 10×10×10 k-mesh for the field's response in a reduced basis): 2 s on 4 vCPUs (Intel Xeon)"}], "GGAs with dispersion forces": [{"method": "PBE+D3", "program": "our DFT code", "structure_from": "PBE+D3", "calculation": "the dielectric response", "qualified_as": {"refractive index": "of the electrons alone, at long wavelengths", "birefringence": "of the electrons alone, at long wavelengths; in size"}, "caution": "Some of these results are doubtful; see the notes after them.", "values": {"static permittivity": 12.9, "electronic permittivity": 4.56, "refractive index": 2.14, "birefringence": 0.0}, "vCPU_hours": 0.0033, "longest_run": "Our DFT code, PBE+D3 DFPT Γ-point phonons, permittivity and Born charges with their ground state (2 atoms, 10×10×10 k-mesh, 12×12×12 k-mesh for the field's response in a reduced basis): 3 s on 4 vCPUs (Intel Xeon)"}, {"method": "revPBE+D3", "program": "our DFT code", "structure_from": "revPBE+D3", "calculation": "the dielectric response", "qualified_as": {"refractive index": "of the electrons alone, at long wavelengths", "birefringence": "of the electrons alone, at long wavelengths; in size"}, "caution": "Some of these results are doubtful; see the notes after them.", "values": {"static permittivity": 11.7, "electronic permittivity": 4.55, "refractive index": 2.13, "birefringence": 0.0}, "vCPU_hours": 0.0033, "longest_run": "Our DFT code, revPBE+D3 DFPT Γ-point phonons, permittivity and Born charges with their ground state (2 atoms, 10×10×10 k-mesh, 12×12×12 k-mesh for the field's response in a reduced basis): 3 s on 4 vCPUs (Intel Xeon)"}], "meta-GGAs": [{"method": "r²SCAN", "program": "our DFT code", "structure_from": "r²SCAN", "calculation": "the dielectric response", "qualified_as": {"refractive index": "of the electrons alone, at long wavelengths", "birefringence": "of the electrons alone, at long wavelengths; in size"}, "values": {"static permittivity": 13.4, "electronic permittivity": 3.89, "refractive index": 1.97, "birefringence": 0.0}, "vCPU_hours": 0.0067, "longest_run": "Our DFT code, r²SCAN DFPT Γ-point phonons, permittivity and Born charges with their ground state (2 atoms, 8×8×8 k-mesh, 10×10×10 k-mesh for the field's response in a reduced basis, 14×14×14 k-mesh for the sum of the electric susceptibility): 6 s on 4 vCPUs (Intel Xeon)"}, {"method": "r²SCAN", "program": "VASP 6.6.1", "structure_from": "r²SCAN", "calculation": "the dielectric response", "qualified_as": {"refractive index": "of the electrons alone, at long wavelengths", "birefringence": "of the electrons alone, at long wavelengths; in size"}, "notes": ["VASP calculated the response to a field from finite fields, and the vibrations at Γ from displacements in r²SCAN, for the crystal as our DFT code relaxed it."], "values": {"static permittivity": 12.8, "electronic permittivity": 3.86, "refractive index": 1.96, "birefringence": 0.0}}, {"method": "r²SCAN", "program": "our DFT code", "structure_from": "r²SCAN+rVV10", "calculation": "the dielectric response", "qualified_as": {"refractive index": "of the electrons alone, at long wavelengths", "birefringence": "of the electrons alone, at long wavelengths; in size"}, "values": {"electronic permittivity": 3.9, "refractive index": 1.97, "birefringence": 0.0}, "vCPU_hours": 0.012, "longest_run": "Our DFT code, r²SCAN+rVV10 finite-difference Γ-point phonons with their ground state (2 atoms, 8×8×8 k-mesh): 7 s on 4 vCPUs (Intel Xeon)", "time_is_shared_with": ["r²SCAN+rVV10"]}, {"method": "r²SCAN", "program": "our DFT code", "structure_from": "r²SCAN+D4", "calculation": "the dielectric response", "qualified_as": {"refractive index": "of the electrons alone, at long wavelengths", "birefringence": "of the electrons alone, at long wavelengths; in size"}, "values": {"electronic permittivity": 3.91, "refractive index": 1.98, "birefringence": 0.0}, "vCPU_hours": 0.0089, "longest_run": "Our DFT code, r²SCAN DFPT permittivity and Born charges with their ground state (2 atoms, 8×8×8 k-mesh, 10×10×10 k-mesh for the field's response in a reduced basis): 5 s on 4 vCPUs (Intel Xeon)", "time_is_shared_with": ["r²SCAN+D4"]}, {"method": "r²SCAN with independent particles and r²SCAN's gap", "program": "our DFT code", "structure_from": "r²SCAN", "calculation": "an absorption spectrum", "values": {"electronic permittivity": 3.81}, "vCPU_hours": 0.0033, "longest_run": "Our DFT code, r²SCAN single point with independent-particle optics (2 atoms, 10×10×10 k-mesh, 6 empty bands): 2 s on 4 vCPUs (Intel Xeon)", "time_is_shared_with": ["r²SCAN with independent particles and r²SCAN's gap, at 589 nm", "r²SCAN with independent particles and r²SCAN's gap, at long wavelengths"]}, {"method": "r²SCAN with independent particles and r²SCAN's gap, at 589 nm", "program": "our DFT code", "structure_from": "r²SCAN", "calculation": "an absorption spectrum", "qualified_as": {"birefringence": "in size"}, "values": {"refractive index": 2.05, "birefringence": 0.0}, "vCPU_hours": 0.0033, "longest_run": "Our DFT code, r²SCAN single point with independent-particle optics (2 atoms, 10×10×10 k-mesh, 6 empty bands): 2 s on 4 vCPUs (Intel Xeon)", "time_is_shared_with": ["r²SCAN with independent particles and r²SCAN's gap", "r²SCAN with independent particles and r²SCAN's gap, at long wavelengths"]}, {"method": "r²SCAN with independent particles and r²SCAN's gap, at long wavelengths", "program": "our DFT code", "structure_from": "r²SCAN", "calculation": "an absorption spectrum", "qualified_as": {"birefringence": "in size"}, "values": {"refractive index": 1.95, "birefringence": 0.0}, "vCPU_hours": 0.0033, "longest_run": "Our DFT code, r²SCAN single point with independent-particle optics (2 atoms, 10×10×10 k-mesh, 6 empty bands): 2 s on 4 vCPUs (Intel Xeon)", "time_is_shared_with": ["r²SCAN with independent particles and r²SCAN's gap", "r²SCAN with independent particles and r²SCAN's gap, at 589 nm"]}, {"method": "r²SCAN+D3", "program": "our DFT code", "structure_from": "r²SCAN+D3", "calculation": "the dielectric response", "qualified_as": {"refractive index": "of the electrons alone, at long wavelengths", "birefringence": "of the electrons alone, at long wavelengths; in size"}, "caution": "Some of these results are doubtful; see the notes after them.", "values": {"static permittivity": 12.5, "electronic permittivity": 3.95, "refractive index": 1.99, "birefringence": 0.0}, "vCPU_hours": 0.0056, "longest_run": "Our DFT code, r²SCAN+D3 DFPT Γ-point phonons, permittivity and Born charges with their ground state (2 atoms, 8×8×8 k-mesh, 12×12×12 k-mesh for the field's response in a reduced basis): 5 s on 4 vCPUs (Intel Xeon)"}, {"method": "r²SCAN+D4", "program": "our DFT code", "structure_from": "r²SCAN+D4", "calculation": "the dielectric response", "values": {"static permittivity": 13.4}, "vCPU_hours": 0.0089, "longest_run": "Our DFT code, r²SCAN DFPT permittivity and Born charges with their ground state (2 atoms, 8×8×8 k-mesh, 10×10×10 k-mesh for the field's response in a reduced basis): 5 s on 4 vCPUs (Intel Xeon)", "time_is_shared_with": ["r²SCAN"]}, {"method": "r²SCAN+rVV10", "program": "our DFT code", "structure_from": "r²SCAN+rVV10", "calculation": "the dielectric response", "values": {"static permittivity": 13.2}, "vCPU_hours": 0.012, "longest_run": "Our DFT code, r²SCAN+rVV10 finite-difference Γ-point phonons with their ground state (2 atoms, 8×8×8 k-mesh): 7 s on 4 vCPUs (Intel Xeon)", "time_is_shared_with": ["r²SCAN"]}], "hybrid functionals": [{"method": "B3LYP", "program": "our DFT code", "structure_from": "B3LYP", "calculation": "the dielectric response", "qualified_as": {"refractive index": "of the electrons alone, at long wavelengths", "birefringence": "of the electrons alone, at long wavelengths; in size"}, "values": {"static permittivity": 16.3, "electronic permittivity": 3.68, "refractive index": 1.92, "birefringence": 0.0}, "vCPU_hours": 0.067, "longest_run": "Our DFT code, B3LYP DFPT Γ-point phonons with their ground state (2 atoms, 8×8×8 k-mesh): 6 s on 16 vCPUs (Intel Xeon)"}, {"method": "HSE06", "program": "our DFT code", "structure_from": "HSE06", "calculation": "the dielectric response", "qualified_as": {"refractive index": "of the electrons alone, at long wavelengths", "birefringence": "of the electrons alone, at long wavelengths; in size"}, "values": {"static permittivity": 13.8, "electronic permittivity": 3.98, "refractive index": 2.0, "birefringence": 0.0}, "vCPU_hours": 0.14, "longest_run": "Our DFT code, HSE06 DFPT permittivity and Born charges with their ground state (2 atoms, 5×5×5 k-mesh, 10×10×10 k-mesh for the field's response in a reduced basis, 5×5×5 k-mesh for the exact exchange in that response): 23 s on 16 vCPUs (Intel Xeon)"}, {"method": "HSE06", "program": "our DFT code", "structure_from": "r²SCAN", "calculation": "the electrons' response", "qualified_as": {"electronic permittivity": "on the structure from r²SCAN", "refractive index": "on the structure from r²SCAN, of the electrons alone, at long wavelengths", "birefringence": "on the structure from r²SCAN, of the electrons alone, at long wavelengths; in size"}, "values": {"electronic permittivity": 3.97, "refractive index": 1.99, "birefringence": 0.0}, "vCPU_hours": 0.084, "longest_run": "Our DFT code, HSE06 DFPT permittivity and Born charges with their ground state (2 atoms, 5×5×5 k-mesh, 10×10×10 k-mesh for the field's response in a reduced basis, 5×5×5 k-mesh for the exact exchange in that response): 17 s on 16 vCPUs (Intel Xeon)"}, {"method": "HSE06+D3", "program": "our DFT code", "structure_from": "HSE06+D3", "calculation": "the dielectric response", "qualified_as": {"refractive index": "of the electrons alone, at long wavelengths", "birefringence": "of the electrons alone, at long wavelengths; in size"}, "values": {"static permittivity": 11.7, "electronic permittivity": 4.13, "refractive index": 2.03, "birefringence": 0.0}, "vCPU_hours": 0.062, "longest_run": "Our DFT code, HSE06+D3 DFPT Γ-point phonons with their ground state (2 atoms, 9×9×9 k-mesh): 7 s on 16 vCPUs (Intel Xeon)"}, {"method": "HSEsol", "program": "our DFT code", "structure_from": "HSEsol", "calculation": "the dielectric response", "qualified_as": {"refractive index": "of the electrons alone, at long wavelengths", "birefringence": "of the electrons alone, at long wavelengths; in size"}, "values": {"static permittivity": 13.3, "electronic permittivity": 4.11, "refractive index": 2.03, "birefringence": 0.0}, "vCPU_hours": 0.15, "longest_run": "Our DFT code, HSEsol DFPT permittivity and Born charges with their ground state (2 atoms, 5×5×5 k-mesh, 12×12×12 k-mesh for the field's response in a reduced basis, 5×5×5 k-mesh for the exact exchange in that response): 26 s on 16 vCPUs (Intel Xeon)"}, {"method": "PBE0", "program": "our DFT code", "structure_from": "PBE0", "calculation": "the dielectric response", "qualified_as": {"refractive index": "of the electrons alone, at long wavelengths", "birefringence": "of the electrons alone, at long wavelengths; in size"}, "caution": "Some of these results are doubtful; see the notes after them.", "values": {"static permittivity": 13.7, "electronic permittivity": 3.94, "refractive index": 1.99, "birefringence": 0.0}, "vCPU_hours": 0.13, "longest_run": "Our DFT code, PBE0 DFPT permittivity and Born charges with their ground state (2 atoms, 8×8×8 k-mesh): 20 s on 16 vCPUs (Intel Xeon)", "notes_on_the_results": {"notes": ["The field's k-mesh was a little too coarse. So the response is corrected by two thirds of the change that r²SCAN shows from that mesh to a converged one, since HSE06's electronic permittivity changed by about that share in our tests."]}}, {"method": "r²SCAN with independent particles and HSE06's gap", "program": "our DFT code", "structure_from": "r²SCAN", "calculation": "an absorption spectrum", "values": {"electronic permittivity": 3.67}, "vCPU_hours": 0.012, "longest_run": "Our DFT code, HSE06 single point with band energies (2 atoms, 7×7×7 k-mesh, bands at 2 k-points): 2 s on 16 vCPUs (AMD EPYC)", "time_is_shared_with": ["r²SCAN with independent particles and HSE06's gap, at 589 nm", "r²SCAN with independent particles and HSE06's gap, at long wavelengths"]}, {"method": "r²SCAN with independent particles and HSE06's gap, at 589 nm", "program": "our DFT code", "structure_from": "r²SCAN", "calculation": "an absorption spectrum", "qualified_as": {"birefringence": "in size"}, "values": {"refractive index": 2.0, "birefringence": 0.0}, "vCPU_hours": 0.012, "longest_run": "Our DFT code, HSE06 single point with band energies (2 atoms, 7×7×7 k-mesh, bands at 2 k-points): 2 s on 16 vCPUs (AMD EPYC)", "time_is_shared_with": ["r²SCAN with independent particles and HSE06's gap", "r²SCAN with independent particles and HSE06's gap, at long wavelengths"]}, {"method": "r²SCAN with independent particles and HSE06's gap, at long wavelengths", "program": "our DFT code", "structure_from": "r²SCAN", "calculation": "an absorption spectrum", "qualified_as": {"birefringence": "in size"}, "values": {"refractive index": 1.91, "birefringence": 0.0}, "vCPU_hours": 0.012, "longest_run": "Our DFT code, HSE06 single point with band energies (2 atoms, 7×7×7 k-mesh, bands at 2 k-points): 2 s on 16 vCPUs (AMD EPYC)", "time_is_shared_with": ["r²SCAN with independent particles and HSE06's gap", "r²SCAN with independent particles and HSE06's gap, at 589 nm"]}, {"method": "r²SCAN0", "program": "our DFT code", "structure_from": "r²SCAN0", "calculation": "the dielectric response", "qualified_as": {"refractive index": "of the electrons alone, at long wavelengths", "birefringence": "of the electrons alone, at long wavelengths; in size"}, "values": {"static permittivity": 13.0, "electronic permittivity": 3.67, "refractive index": 1.92, "birefringence": 0.0}, "vCPU_hours": 0.12, "longest_run": "Our DFT code, r²SCAN0 DFPT Γ-point phonons with their ground state (2 atoms, 8×8×8 k-mesh): 21 s on 16 vCPUs (Intel Xeon)"}, {"method": "r²SCANh", "program": "our DFT code", "structure_from": "r²SCANh", "calculation": "the dielectric response", "qualified_as": {"refractive index": "of the electrons alone, at long wavelengths", "birefringence": "of the electrons alone, at long wavelengths; in size"}, "caution": "Some of these results are doubtful; see the notes after them.", "values": {"static permittivity": 13.3, "electronic permittivity": 3.79, "refractive index": 1.95, "birefringence": 0.0}, "vCPU_hours": 0.073, "longest_run": "Our DFT code, r²SCANh DFPT Γ-point phonons with their ground state (2 atoms, 8×8×8 k-mesh): 7 s on 16 vCPUs (Intel Xeon)", "notes_on_the_results": {"notes": ["The field's k-mesh was a little too coarse. So the response is corrected by two thirds of the change that r²SCAN shows from that mesh to a converged one, since HSE06's electronic permittivity changed by about that share in our tests."]}}], "GW and the Bethe–Salpeter equation": [{"method": "r²SCAN with independent particles and G₀W₀'s gap", "program": "our DFT code", "structure_from": "r²SCAN", "calculation": "an absorption spectrum", "values": {"electronic permittivity": 3.2}, "vCPU_hours": 0.67, "longest_run": "Our DFT code, G₀W₀@r²SCAN quasiparticle energies with their ground state (2 atoms, 13×13×13 k-mesh, 39 bands, 100 eV screening cutoff): 2.1 min on 16 vCPUs (Intel Xeon)", "time_is_shared_with": ["r²SCAN with independent particles and G₀W₀'s gap, at 589 nm", "r²SCAN with independent particles and G₀W₀'s gap, at long wavelengths"]}, {"method": "r²SCAN with independent particles and G₀W₀'s gap, at 589 nm", "program": "our DFT code", "structure_from": "r²SCAN", "calculation": "an absorption spectrum", "qualified_as": {"birefringence": "in size"}, "notes": ["A shift to G₀W₀'s gap, with no excitons to draw the absorption back down, tends to make the index and its dispersion too low, most where the gap is wide."], "values": {"refractive index": 1.83, "birefringence": 0.0}, "vCPU_hours": 0.67, "longest_run": "Our DFT code, G₀W₀@r²SCAN quasiparticle energies with their ground state (2 atoms, 13×13×13 k-mesh, 39 bands, 100 eV screening cutoff): 2.1 min on 16 vCPUs (Intel Xeon)", "time_is_shared_with": ["r²SCAN with independent particles and G₀W₀'s gap", "r²SCAN with independent particles and G₀W₀'s gap, at long wavelengths"]}, {"method": "r²SCAN with independent particles and G₀W₀'s gap, at long wavelengths", "program": "our DFT code", "structure_from": "r²SCAN", "calculation": "an absorption spectrum", "qualified_as": {"birefringence": "in size"}, "notes": ["A shift to G₀W₀'s gap, with no excitons to draw the absorption back down, tends to make the index and its dispersion too low, most where the gap is wide."], "values": {"refractive index": 1.79, "birefringence": 0.0}, "vCPU_hours": 0.67, "longest_run": "Our DFT code, G₀W₀@r²SCAN quasiparticle energies with their ground state (2 atoms, 13×13×13 k-mesh, 39 bands, 100 eV screening cutoff): 2.1 min on 16 vCPUs (Intel Xeon)", "time_is_shared_with": ["r²SCAN with independent particles and G₀W₀'s gap", "r²SCAN with independent particles and G₀W₀'s gap, at 589 nm"]}]}, "notes_on_the_results": {"notes_on_several_methods": [{"methods": ["LDA", "PBEsol in our DFT code, on the structure from PBEsol", "revPBE", "RPBE", "PBE+D3", "revPBE+D3", "r²SCAN in our DFT code, on the structure from r²SCAN", "r²SCAN+D3"], "note": "The k-mesh may be coarse for the vibrations. It wasn't refined further, since a small error in their forces would change the static permittivity by under 4%."}]}}